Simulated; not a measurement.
{"formula": "C16H12Br2N4O", "space_group": "Fdd2", "property": "orbital make-up of the electronic states", "method": {"name": "r²SCAN+rVV10, with Löwdin's projections of the states", "program": "our DFT code", "known_error": "In our tests on 61 crystals, our DFT code and VASP agreed within 0.05 eV on a centre and 1 point on a share nine times in ten, but another choice of orbitals often changes a share by 10 to 60% of itself, and typically moves a centre by 0.1 eV, or by 0.3 for an early metal's d and 0.7 for a metal's p."}, "notes": ["Our DFT code projects the states on free atoms' orbitals, made orthogonal by Löwdin's method, and our own script averages over energy, so counts and shares are approximate.", "A shell's centre is the mean energy of the middle 80% of its filled states, over all its element's atoms, and its marks are the means around their 10% and 90% points. Its count includes its share of the bonds, so a formally empty shell has one too.", "What a shell has below the lowest energy that is counted, as in the 2s bands of N, O and F, is left out, so its count can be short.", "Energies are from the valence-band top, and states are counted down to −12 eV. A shell may have gaps between its marks, so its centre is a mean and needn't be a level. Weight in a distant band can pull a mark far out, and the centre too.", "The shares of the highest filled and the lowest empty state are means over any states that are degenerate with them. Those within 0.3 eV can differ, since a flatter band nearby can outweigh that state.", "The rest of the states lies in shells that aren't named, such as most elements' outer s, or in no orbital, as between the atoms.", "These states are calculated without spin–orbit coupling, which would split Br 4p.", "The remaining notes are on the crystal's structure and ground state.", "In a crystal of molecules, the gap in r²SCAN+rVV10 was typically 35 to 45% narrower than by G₀W₀ in our tests."], "values": {"filled_shells": {"C 2p": {"electrons_per_atom": 2.8, "centre_eV": -4.96, "lower_mark_eV": -9.7, "upper_mark_eV": -1.1}, "H 1s": {"electrons_per_atom": 0.6, "centre_eV": -5.88, "lower_mark_eV": -9.8, "upper_mark_eV": -3.0}, "O 2p": {"electrons_per_atom": 5.1, "centre_eV": -2.71, "lower_mark_eV": -6.7, "upper_mark_eV": -0.6}, "N 2p": {"electrons_per_atom": 3.4, "centre_eV": -3.69, "lower_mark_eV": -9.9, "upper_mark_eV": -0.2}, "Br 4p": {"electrons_per_atom": 5.0, "centre_eV": -2.16, "lower_mark_eV": -5.4, "upper_mark_eV": -0.6}}, "shares_within_0.3_eV_of_the_valence_band_top_percent": {"N 2p": 40, "C 2p": 32, "Br 4p": 11, "O 2p": 3, "H 1s": 1, "the rest": 13}, "shares_within_0.3_eV_of_the_conduction_band_bottom_percent": {"C 2p": 81, "N 2p": 13, "Br 4p": 2, "the rest": 3}, "shares_of_the_highest_filled_state_percent": {"C 2p": 60, "Br 4p": 24, "N 2p": 13, "O 2p": 1, "the rest": 1}, "shares_of_the_lowest_empty_state_percent": {"C 2p": 81, "N 2p": 15, "Br 4p": 1, "the rest": 4}}, "structure": {"cell": {"a": 13.368, "b": 29.874, "c": 7.383}, "sites": [["C", "16b", 0.0033, 0.0879, 0], ["C", "16b", 0.0153, 0.1347, 0.9877], ["C", "16b", 0.0376, 0.2907, 0.5644], ["C", "16b", 0.0546, 0.3374, 0.5772], ["C", "16b", 0.0747, 0.4302, 0.597], ["C", "16b", 0.0926, 0.157, 0.8935], ["C", "16b", 0.1054, 0.1519, 0.4323], ["C", "16b", 0.1146, 0.106, 0.4235], ["H", "16b", 0.0445, 0.4829, 0.0232], ["H", "16b", 0.0438, 0.1672, 0.505], ["H", "16b", 0.0617, 0.0836, 0.4876], ["H", "16b", 0.0827, 0.4661, 0.6079], ["H", "16b", 0.089, 0.2679, 0.6309], ["H", "16b", 0.1016, 0.3878, 0.0699], ["O", "8a", 0, 0, 0.4435], ["N", "16b", 0.0367, 0.2274, 0.9748], ["N", "16b", 0.1026, 0.2006, 0.8867], ["Br", "16b", 0.0949, 0.0492, 0.8819]], "relaxed_in": "r²SCAN+rVV10", "starting_structure": "a measured one from the Crystallography Open Database"}, "ground_state": {"method": "r²SCAN+rVV10", "program": "our DFT code", "energy_above_hull_meV_per_atom": 347, "magnetic_order": "none"}, "run_times": {"this_property": ["Our DFT code, r²SCAN+rVV10 single point with density of states (70 atoms, 4×4×4 k-mesh, 9×9×9 k-mesh for the density of states): 11 min on 16 vCPUs (Intel Xeon)."]}}